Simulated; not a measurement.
{"formula": "LiNbO3", "space_group": "R3c", "property": "Bader charges", "method": {"name": "r²SCAN, with Bader's analysis of the density", "program": "our DFT code", "known_error": "In our tests on over 100 crystals, our DFT code's and VASP's mean charges of an element differed by 0.01 e in the median, and by about 0.3 e at most, in perchlorates, where our DFT code's match a calculation with all the electrons."}, "notes": ["A Bader charge is not an oxidation state: in a salt it's usually smaller, and in an alloy it also counts how the atoms share the space.", "Our own script averages the atoms' charges, and gives any maximum of the density on a bond between two like atoms of a non-metal or metalloid to those atoms.", "The remaining notes are on the crystal's structure and ground state.", "In a wide-gap oxide of Ti, V, Nb, Ta, Mo or W, the gap in r²SCAN is typically 0 to 15% below the measured edge of absorption, by our tests."], "structure": {"cell": {"a": 5.138, "c": 13.885}, "sites": [["Li", "6a", 0, 0, 0], ["Nb", "6a", 0, 0, 0.218], ["O", "18b", 0.0448, 0.3436, 0.281]], "relaxed_in": "r²SCAN", "starting_structure": "a calculated one from the Materials Project"}, "values": {"mean_charges_e": {"Li": 0.91, "Nb": 2.87, "O": -1.26}, "mean_basin_volumes_Å3": {"Li": 3.0, "Nb": 9.1, "O": 13.6}}, "ground_state": {"method": "r²SCAN", "program": "our DFT code", "energy_above_hull_meV_per_atom": 0, "magnetic_order": "none"}, "notes_on_the_results": {"notes": ["The remaining notes are on the crystal's structure and ground state.", "The crystal's relaxation began in space group P1 with 70 atoms in the primitive cell, and ended within 0.03 Å of the higher symmetry of space group R3c."]}, "run_times": {"this_property": ["Our DFT code, r²SCAN single point with Bader charges (10 atoms, 432 k-points): 21 s on 4 vCPUs (Intel Xeon)."]}}